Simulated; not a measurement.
{"formula": "Ag2ZnGeS4", "space_group": "I-4", "property": "point defect", "of": {"defect": "Li on Zn's site"}, "method": {"name": "r²SCAN supercell at one k-point, searched from several starting structures in PBEsol, corrected for its size, and set against HSE06's band edges", "program": "VASP 6.6.1, with our DFT code for the band edges and the permittivity, and pydefect 0.10.1 for the correction", "known_error": "Twenty-four acceptors' levels were 0.26 eV from measured ones on average, and mostly too deep; formation energies were 0.5 eV off for Schottky and Frenkel pairs, nearly all in halides, and a like calculation of neutral oxygen vacancies was 0.8 eV off."}, "notes": ["Charges from +1 to −1 were calculated, in a supercell of 48 atoms whose images lie 10.5 Å apart. There, at one mean-value k-point, away from Γ, VASP relaxed nine defect structures with PBEsol, and then, with r²SCAN, the best at each charge that the defect held. A relaxation stops, often at its first step in the second functional, once it is predicted to gain under 4 meV more in the first or 8 meV in the second, and that gain is counted. One that runs out of steps may have up to 50 meV left. The size correction (after Kumagai and Oba) uses a static permittivity of 9.1 to 9.2 by axis.", "The remaining notes are on the crystal's structure and ground state.", "r²SCAN puts Cu's and Ag's filled d levels too high, so such a compound's gap is typically 0.6 to 1.1 eV too narrow, and can close."], "caution": "Some of these results are doubtful; see the notes after them.", "values": {"host_band_gap_eV": 2.16, "stable_charges": [0, -1], "transition_levels": [{"charges": "0/-1", "above_valence_band_eV": 0.09, "below_conduction_band_eV": 2.07, "kind": "probably a shallow acceptor"}], "formation_energy_with_fermi_level_at_valence_band_top_eV": {"0": 0.95, "-1": 1.03}, "formation_energy_with_fermi_level_in_mid_gap_eV": -0.05, "growth_for_these_energies": {"favours_the_defect": "most", "chemical_potentials_from_elements_at_0_K_eV": {"Li": -2.48, "Zn": -2.08}, "in_equilibrium_with": ["elemental S", "solid Ag₂GeS₃ from our own calculations", "solid Ag₈GeS₆ from the Materials Project", "solid Li₂ZnGeS₄"]}, "unpaired_electrons": {"0": 1, "-1": 0}}, "structure": {"cell": {"a": 5.743, "c": 10.414}, "sites": [["Ag", "2a", 0, 0, 0], ["Ag", "2c", 0, 0.5, 0.25], ["Zn", "2b", 0, 0, 0.5], ["Ge", "2d", 0, 0.5, 0.75], ["S", "8g", 0.2101, 0.2598, 0.6275]], "relaxed_in": "r²SCAN", "starting_structure": "a calculated one from the Materials Project"}, "ground_state": {"method": "r²SCAN", "program": "our DFT code", "energy_above_hull_meV_per_atom": 0, "magnetic_order": "none"}, "notes_on_the_results": {"notes": ["Aligned by the mean electrostatic potential, HSE06's valence-band top lies 0.48 eV below r²SCAN's, and its conduction-band bottom 0.22 eV above r²SCAN's, whose gap is 1.45 eV with the supercell's settings. Unless it is said below, a deep level stays put while those edges move, so its depth changes by that edge's shift.", "At a charge of 0 the hole has a wide orbital made of the band's own states, so that hole's energy is counted from the valence-band top, and moves with it from r²SCAN to HSE06.", "At a charge of −1, it has 4 S at 2.38 Å, where Zn had 4 S at 2.33 Å. At a charge of 0, with one unpaired electron, it has 4 S at 2.39 Å, where Zn had 4 S at 2.33 Å.", "These further numbers aren't settled. At a charge of 0 the search for a trapped hole found one that is bound by 0.42 eV, but only 14% of it lies on its leading atom. The distortion that traps the hole costs 0.13 eV, so that its light would peak at 1.61 eV.", "With the Fermi level at the valence-band top, the formation energy is 1.19 eV at a charge of +1. By these runs that charge is never stable, and in a larger cell the defect may not keep it.", "With the Fermi level less than 1.13 eV below the conduction-band bottom its energy is below zero, so it would form until it had pushed the Fermi level back.", "The level (0/−1) is probably shallow, since nearly all of its depth is the correction for the cell's size. Only the nearest neighbours are listed, so longer bonds may be left out."]}, "run_times": {"this_property": ["Our DFT code, r²SCAN single point (8 atoms, 4×4×4 k-mesh): 9 s on 4 vCPUs (Intel Xeon Platinum 8375C).", "Our DFT code, HSE06 single point with band energies (8 atoms, 5×5×5 k-mesh, bands at 2 k-points): 73 s on 16 vCPUs (AMD EPYC).", "Our DFT code, r²SCAN single point with band energies (8 atoms, 5×5×5 k-mesh, bands at 4 k-points): 8 s on 4 vCPUs (AMD EPYC).", "Our DFT code, r²SCAN DFPT Γ-point phonons, permittivity and Born charges with their ground state (8 atoms, 128 k-points, further k-points of its own for the field's response): 2.9 min on 4 vCPUs (Intel Xeon Platinum 8375C).", "pydefect, finite-size charge corrections, 12 runs: 2 to 3 s each on 4 vCPUs, summing to 25 s.", "Its runs, timed or not, include those on the perfect crystal, and any on an element, but not those behind its hull of competing phases."]}}